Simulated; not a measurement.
{"step": "CH3C(C)CH* → CH3CCH* + C*", "face": "RuAl(110)", "about": "Part of a network of reactions for the thermal atomic layer deposition of RuAl on itself. The slab was cut from the crystal at rev-vdW-DF2's lattice (a = 2.993 Å), and is 6.3 Å thick, with its lowest 50% of atoms held and Al and Ru outermost. In rev-vdW-DF2 its surface energy is 42% above that of the lowest face that was tried, (100), at chemical potentials midway between those of the film's equilibria with its two neighbouring solids. In rev-vdW-DF2's tests of this slab with Cl, CO and an adatom, a finer k-mesh than the energies' moved an energy of adsorption by up to 0.007 eV (0.4%), a wider cell (where the site was the same) by 0.01 eV (0.6%), and more held layers by 0.05 eV (2.7%), where the percentages are of those energies' mean size. The clean slab has no moment in rev-vdW-DF2, but r²SCAN+rVV10 has a magnetic state that is 1 meV an atom lower, which isn't used.", "method": "Plane-wave PAW DFT in our DFT code. rev-vdW-DF2 made the structures and vibrations, from starts that learned potentials proposed, and r²SCAN+rVV10, optB88-vdW and RPBE are single points on those structures. optB88-vdW is close kin to rev-vdW-DF2, so their agreement shows little, and RPBE has no dispersion, so it binds large fragments too weakly. A star marks what is adsorbed. Each fragment is alone in its cell on a clean face, where a film that grows is crowded and rough. Energies are electronic, with no zero-point energy unless they say so. The slab is Al32Ru32, with its lowest 32 atoms held, in a cell of 1.01 nm² by 22.5 Å, with a dipole correction. Its k-mesh is 2×2 shifted for structures and 3×3 for energies, which are extrapolated from a Gaussian smearing of 0.2 eV. Each energy had a search for lower electronic states. rev-vdW-DF2's also tested for a magnet, and the other methods have spin only where it found one. Wavenumbers are with the slab held still, so by the reduced mass the stretch of a bond to one of its atoms is too low, by up to about half where that atom is much the lighter. Reactants and products are each at their lowest found, and apart, from runs that aren't among those timed here. Atoms count as bonded within 1.22 times the sum of their covalent radii plus 0.1 Å, and hollows of different stacking aren't told apart.", "search": "The learned potential PET-MAD began 18 scans and 40 guesses with the bonds half made, and refined the lowest, which it also tried at 24 other places. Another learned potential climbed from 32 copies of the lowest tops. DFT tried 2 of the lowest paths, and a lower one may exist. Moves between sites and conformers are taken to be faster than the step. One calculator jumped between all these structures, which is the likely cause of any warning on its trajectory's energy.", "known_errors": ["Against 15 barriers of small molecules on Ru, Rh, Ir and NiAl, derived from measurements (three are those of functionals that match molecular beams, one of them RPBE), the mean absolute error was 0.41 eV (46% of the mean size) in rev-vdW-DF2, 0.50 (55%) in r²SCAN+rVV10, 0.35 (39%) in optB88-vdW and 0.16 (18%) in RPBE. On average rev-vdW-DF2 put the 7 from the gas 0.56 eV (77%) too low, the 5 splittings on the surface 0.29 eV (31%) too low and the 3 recombinations 0.28 eV (22%) too high. In rev-vdW-DF2, 29 differences between them of over 0.2 eV (0.87 on average) were 58% off, and 86% had the right sign. So rev-vdW-DF2 missed our pass mark (0.2 eV and 25%, with differences under 50% off and 85% right in sign). RPBE met it. Trends between faces are barely tested. No measured case had a halogen, a precursor or a large ligand, or was on Mo or a silicide.", "A random 162 steps were searched again on PET-MAD alone, about three times as hard and from another seed. In rev-vdW-DF2 its top was over 0.1 eV lower (about 14% of a typical barrier) in 24, and that much higher in 11. Only 10 of the lower ones were converged saddles that lead to the products, and those were at most 0.5 eV lower.", "As a test of the program alone, VASP made r²SCAN+rVV10 single points on the same structures for 1099 steps of smaller fragments without spin. Its barriers differed from our DFT code's by a mean 0.004 eV (0.6% of their mean size), and by at most 0.03."], "outcome": "The top is a saddle that was converged on DFT's forces, with a negative curvature along its mode. DFT relaxations from its two sides gave the structures before and after it. Those could stop at 0.05 eV/Å, so either may be a shelf and no true minimum.", "top_above_the_reactants_eV": {"rev-vdW-DF2": 0.88, "r²SCAN+rVV10": 0.88, "optB88-vdW": 0.9, "RPBE": 0.94, "range": "0.06 eV, 7% of their mean size (0.02 eV without RPBE)"}, "reaction_energy_eV": {"rev-vdW-DF2": -0.61, "r²SCAN+rVV10": -0.73, "optB88-vdW": -0.58, "RPBE": -0.51, "range": "0.22 eV, 36% of their mean size (0.15 eV without RPBE)", "signs": "agree"}, "rates": {"about": "By transition-state theory, at kT/h over the highest in free energy of the top and the two sides, with no tunnelling, diffusion or count of equivalent paths. Where two fragments meet, a constant is per site, and is to be multiplied by both coverages. The adsorbate's atoms vibrate harmonically on a rigid slab, with imaginary modes and those under 50 cm⁻¹ raised to that, which understates the entropy of what is loosely bound.", "°C": [200, 300, 400], "forward": {"rev-vdW-DF2_zero_point_change_to_the_top_eV": -0.07, "rev-vdW-DF2_prefactor_over_the_top_at_300_°C_per_s": "1.0e+13", "log10_rate_constant_per_s": {"rev-vdW-DF2": [4.4, 5.9, 7.0], "r²SCAN+rVV10": [4.4, 5.9, 7.0], "optB88-vdW": [4.1, 5.7, 6.8], "RPBE": [3.7, 5.4, 6.6], "range": [0.7, 0.5, 0.4], "range_without_RPBE": [0.3, 0.2, 0.2]}}, "backward": {"rev-vdW-DF2_zero_point_change_to_the_top_eV": -0.03, "rev-vdW-DF2_prefactor_over_the_top_at_300_°C_per_s": "4.9e+12", "log10_rate_constant_per_s": {"rev-vdW-DF2": [-2.9, -0.2, 1.8], "r²SCAN+rVV10": [-4.1, -1.2, 0.9], "optB88-vdW": [-2.8, -0.1, 1.8], "RPBE": [-2.4, 0.2, 2.1], "range": [1.7, 1.4, 1.2], "range_without_RPBE": [1.3, 1.1, 0.9]}}}, "in_rev-vdW-DF2": {"apart": {"CH3C(C)CH*": "C to 2 Al and 2 Ru; C to 1 Ru; C to 2 Ru", "CH3CCH*": "C to 1 Al and 2 Ru (×2)", "C*": "C to 2 Al and 2 Ru"}, "along_the_path": {"before": {"eV_against_the_top_on_the_structures_mesh": -0.7, "parting_C1–C2_Å": 1.45, "bonded": "C to 1 Al and 2 Ru; C to 1 Ru; C to 2 Al and 1 Ru"}, "top": {"eV_against_the_top_on_the_structures_mesh": 0.0, "parting_C1–C2_Å": 2.0, "bonded": "C to 1 Al and 2 Ru; C to 1 Al and 1 Ru; C to 2 Al and 1 Ru"}, "after": {"eV_against_the_top_on_the_structures_mesh": -0.51, "parting_C1–C2_Å": 2.76, "bonded": "C to 1 Al and 2 Ru; C to 2 Al and 1 Ru (×2)"}}, "at_the_top": {"bonds_to_the_slab_Å": {"C1–Ru(s)": [1.85, 1.91], "C1–Al(s)": [2.28], "C2–Ru(s)": [2.17], "C2–Al(s)": [2.34], "C3–Ru(s)": [2.06], "C3–Al(s)": [2.26, 2.28]}, "own_bonds_Å": {"C2–C3": 1.41, "C3–H4": 1.11, "C2–C5": 1.51, "C5–H6": 1.1, "C5–H7": 1.1, "C5–H8": 1.1}, "bader_charge_e": -1.61, "bader_charges_e": {"C1": -0.73, "C2": -0.33, "C3": -0.68, "H4": 0.05, "C5": 0.04, "H6": 0.01, "H7": 0.02, "H8": 0.01}, "work_function_eV": {"clean": 4.91, "with_it": 4.57}, "d_band_centre_of_the_bonded_atoms_when_clean_eV": -0.83, "largest_move_of_a_slab_atom_Å": 0.13, "wavenumbers_cm-1": "350i 97 145 190 223 286 341 371 545 572 592 771 925 985 993 1116 1259 1344 1410 1427 2889 2917 2973 3031", "structure_Å": "C1 0.00 0.00 1.18; C2 0.03 1.92 1.73; C3 -1.16 2.64 1.55; H4 -1.61 3.05 2.48; C5 0.70 1.91 3.09; H6 1.17 2.89 3.27; H7 1.49 1.14 3.14; H8 -0.03 1.72 3.89; Al(s) -1.64 1.05 -0.02; Ru(s) 1.12 1.06 0.06; Ru(s) -0.65 -1.33 0.07; Al(s) 0.26 3.50 0.03; Ru(s) -2.34 3.45 0.06"}}, "run_times": ["a search for a fragment's poses with the learned potential PET-MAD (72 atoms): 409 s on 16 vCPUs (AMD EPYC).", "a search for a step's saddles with the learned potential PET-MAD (72 atoms): 662 s on 16 vCPUs (Intel Xeon).", "rev-vdW-DF2 search for a saddle and its ends in our DFT code, with the learned potential PET-MAD choosing the steps (72 atoms): 487 s on 16 vCPUs (Intel Xeon).", "rev-vdW-DF2 relaxation of a slab in our DFT code (64 atoms): 22 s on 16 vCPUs (AMD EPYC).", "rev-vdW-DF2 single point on a slab in our DFT code, with a search for lower electronic states, 3 runs (64 to 72 atoms): 40 to 566 s each on 16 vCPUs (AMD EPYC, Intel Xeon).", "r²SCAN+rVV10 single point on a slab in our DFT code, with a search for lower electronic states, 2 runs (64 to 72 atoms): 60 to 117 s each on 16 vCPUs (AMD EPYC, Intel Xeon).", "optB88-vdW single point on a slab in our DFT code, with a search for lower electronic states, 2 runs (64 to 72 atoms): 30 to 61 s each on 16 vCPUs (AMD EPYC, Intel Xeon).", "RPBE single point on a slab in our DFT code, with a search for lower electronic states, 2 runs (64 to 72 atoms): 22 to 25 s each on 16 vCPUs (AMD EPYC, Intel Xeon).", "searches for saddles and their ends with a learned potential, and not DFT (72 atoms): 13 s on one shared H100.", "rev-vdW-DF2 force constants of an adsorbate by finite differences in our DFT code, 2 runs (72 atoms): 203 to 316 s each on 16 vCPUs (AMD EPYC)."]}